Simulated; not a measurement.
{"series": "A free film of a compound in the phase antipolar orthorhombic (Pbca) with (010) faces, 6 layers of cations thick, at -3% biaxial strain, bare", "what_changes": "the compound", "about": "These values are gathered from the members' own records, and the series may have further members that aren't given here. A pair of members is compared in the methods that have both. The methods disagree on it if two put it in opposite orders, each by more than any stated margin, and it's otherwise too close to tell if one is within that margin. Signs are counted likewise. A percentage is null where the mean size is within the margin. Agreement between methods doesn't show that they're right.", "quantities": [{"quantity": "the mean surface energy of its two faces, in J/m²", "methods_and_checks": ["Single points, in VASP unless another code is named, on r²SCAN+rVV10 structures that the learned potential PET-MAD searched, at 0 K with static nuclei. One-shot HSE06 is HSE06's energy and levels on r²SCAN+rVV10's orbitals, without self-consistency. r²SCAN+rVV10's bare surface energies, as means over Wulff shapes, against 17 measured on oxides, nearly all by calorimetry on powders: 28% off on average (our mark is 25%), and 7 are too large in size; the changes between them are 79% off (mark 50%), and 37 of 49 go the right way. This missed our marks. The measurements disagree too: monoclinic ZrO2 has 3.45 J/m² by its heat of solution (Radha et al., 2009), and 1.93 by that of adsorbing water (Drazin and Castro, 2015). r²SCAN+rVV10's shifts of the outer atoms, against 18 from diffraction on TiO2, Al2O3, MgO and ZnO: 64% off on average (our mark is 40%), and 12 are too large in size; 16 of 18 have the right sign. This missed our marks. A search with twice the effort, from another seed, found a lower form, by over 0.02 J/m², in 0 of 40 bare films that keep their phase. The largest gain was 0.00 J/m², or 0% of their mean surface energy. The records give the forms so found, but a film with no such start may have missed as much."], "members": [{"member": "HfO2", "r²SCAN+rVV10": 2.331, "r²SCAN": 2.028, "PBEsol": 1.934, "LDA": 2.23, "one-shot HSE06": 1.854}, {"member": "ZrO2", "r²SCAN+rVV10": 2.094, "r²SCAN": 1.815, "PBEsol": 1.743, "LDA": 2.042, "one-shot HSE06": 1.681, "PBEsol in Quantum ESPRESSO": 1.759}, {"member": "Hf0.5Zr0.5O2", "r²SCAN+rVV10": 2.205, "r²SCAN": 1.921, "PBEsol": 1.827, "LDA": 2.115, "one-shot HSE06": 1.775}], "agreement": {"margin": 0.02, "all methods": {"on_each_member's_sign": {"agree": 3, "disagree": 0}, "on_each_pair's_order": {"agree": 3, "disagree": 0}}, "r²SCAN against r²SCAN+rVV10": {"on_each_member's_sign": {"agree": 3, "disagree": 0}, "on_each_pair's_order": {"agree": 3, "disagree": 0}, "mean_difference": -0.289, "mean_absolute_difference_as_percent_of_the_mean_size": 13.1, "mean_absolute_difference_in_changes_between_members_as_percent_of_their_mean_size": 10.1}, "PBEsol against r²SCAN+rVV10": {"on_each_member's_sign": {"agree": 3, "disagree": 0}, "on_each_pair's_order": {"agree": 3, "disagree": 0}, "mean_difference": -0.375, "mean_absolute_difference_as_percent_of_the_mean_size": 17.0, "mean_absolute_difference_in_changes_between_members_as_percent_of_their_mean_size": 19.4}, "LDA against r²SCAN+rVV10": {"on_each_member's_sign": {"agree": 3, "disagree": 0}, "on_each_pair's_order": {"agree": 3, "disagree": 0}, "mean_difference": -0.081, "mean_absolute_difference_as_percent_of_the_mean_size": 3.7, "mean_absolute_difference_in_changes_between_members_as_percent_of_their_mean_size": 20.7}, "one-shot HSE06 against r²SCAN+rVV10": {"on_each_member's_sign": {"agree": 3, "disagree": 0}, "on_each_pair's_order": {"agree": 3, "disagree": 0}, "mean_difference": -0.44, "mean_absolute_difference_as_percent_of_the_mean_size": 19.9, "mean_absolute_difference_in_changes_between_members_as_percent_of_their_mean_size": 27.0}}}, {"quantity": "the film's energy over the compound's usual crystal, in meV per cation", "methods_and_checks": ["Single points, in VASP unless another code is named, on r²SCAN+rVV10 structures that the learned potential PET-MAD searched, at 0 K with static nuclei. One-shot HSE06 is HSE06's energy and levels on r²SCAN+rVV10's orbitals, without self-consistency. r²SCAN+rVV10's bare surface energies, as means over Wulff shapes, against 17 measured on oxides, nearly all by calorimetry on powders: 28% off on average (our mark is 25%), and 7 are too large in size; the changes between them are 79% off (mark 50%), and 37 of 49 go the right way. This missed our marks. The measurements disagree too: monoclinic ZrO2 has 3.45 J/m² by its heat of solution (Radha et al., 2009), and 1.93 by that of adsorbing water (Drazin and Castro, 2015). r²SCAN+rVV10's shifts of the outer atoms, against 18 from diffraction on TiO2, Al2O3, MgO and ZnO: 64% off on average (our mark is 40%), and 12 are too large in size; 16 of 18 have the right sign. This missed our marks. A search with twice the effort, from another seed, found a lower form, by over 0.02 J/m², in 0 of 40 bare films that keep their phase. The largest gain was 0.00 J/m², or 0% of their mean surface energy. The records give the forms so found, but a film with no such start may have missed as much."], "members": [{"member": "HfO2", "r²SCAN+rVV10": 676.1, "r²SCAN": 636.9, "PBEsol": 593.6, "LDA": 615.5, "one-shot HSE06": 603.4}, {"member": "ZrO2", "r²SCAN+rVV10": 616.8, "r²SCAN": 579.6, "PBEsol": 535.3, "LDA": 562.9, "one-shot HSE06": 551.2}, {"member": "Hf0.5Zr0.5O2", "r²SCAN+rVV10": 644.2, "r²SCAN": 607.2, "PBEsol": 560.7, "LDA": 583.2, "one-shot HSE06": 578.1}], "agreement": {"margin": 3.0, "all methods": {"on_each_member's_sign": {"agree": 3, "disagree": 0}, "on_each_pair's_order": {"agree": 3, "disagree": 0}}, "r²SCAN against r²SCAN+rVV10": {"on_each_member's_sign": {"agree": 3, "disagree": 0}, "on_each_pair's_order": {"agree": 3, "disagree": 0}, "mean_difference": -37.8, "mean_absolute_difference_as_percent_of_the_mean_size": 5.9, "mean_absolute_difference_in_changes_between_members_as_percent_of_their_mean_size": 3.7}, "PBEsol against r²SCAN+rVV10": {"on_each_member's_sign": {"agree": 3, "disagree": 0}, "on_each_pair's_order": {"agree": 3, "disagree": 0}, "mean_difference": -82.5, "mean_absolute_difference_as_percent_of_the_mean_size": 12.8, "mean_absolute_difference_in_changes_between_members_as_percent_of_their_mean_size": 3.4}, "LDA against r²SCAN+rVV10": {"on_each_member's_sign": {"agree": 3, "disagree": 0}, "on_each_pair's_order": {"agree": 3, "disagree": 0}, "mean_difference": -58.5, "mean_absolute_difference_as_percent_of_the_mean_size": 9.1, "mean_absolute_difference_in_changes_between_members_as_percent_of_their_mean_size": 12.0}, "one-shot HSE06 against r²SCAN+rVV10": {"on_each_member's_sign": {"agree": 3, "disagree": 0}, "on_each_pair's_order": {"agree": 3, "disagree": 0}, "mean_difference": -68.1, "mean_absolute_difference_as_percent_of_the_mean_size": 10.6, "mean_absolute_difference_in_changes_between_members_as_percent_of_their_mean_size": 12.0}}}, {"quantity": "the film's gap, in eV", "methods_and_checks": ["Single points, in VASP unless another code is named, on r²SCAN+rVV10 structures that the learned potential PET-MAD searched, at 0 K with static nuclei. One-shot HSE06 is HSE06's energy and levels on r²SCAN+rVV10's orbitals, without self-consistency. The crystals' ionisation energies in HSE06, one-shot or self-consistent, against 9 from photoemission on oxides and GaN: 7% off on average (our mark is 10%), and 3 are too large in size; the changes between them are 71% off (mark 50%), and 24 of 27 go the right way. This missed our marks. A search with twice the effort, from another seed, found a lower form, by over 0.02 J/m², in 0 of 40 bare films that keep their phase. The largest gain was 0.00 J/m², or 0% of their mean surface energy. The records give the forms so found, but a film with no such start may have missed as much. One-shot gaps are wider than self-consistent ones by 10% in TiO2, 32% in CeO2, and within 5% of them in our other compounds that had both."], "members": [{"member": "HfO2", "r²SCAN+rVV10": 4.43, "one-shot HSE06": 5.65}, {"member": "ZrO2", "r²SCAN+rVV10": 4.15, "one-shot HSE06": 5.34}, {"member": "Hf0.5Zr0.5O2", "r²SCAN+rVV10": 3.94, "one-shot HSE06": 5.13}], "agreement": {"margin": 0.05, "one-shot HSE06 against r²SCAN+rVV10": {"on_each_member's_sign": {"agree": 3, "disagree": 0}, "on_each_pair's_order": {"agree": 3, "disagree": 0}, "mean_difference": 1.2, "mean_absolute_difference_as_percent_of_the_mean_size": 28.8, "mean_absolute_difference_in_changes_between_members_as_percent_of_their_mean_size": 6.1}}}, {"quantity": "the crystal's ionisation energy through the film's faces, as their mean, in eV", "methods_and_checks": ["Single points, in VASP unless another code is named, on r²SCAN+rVV10 structures that the learned potential PET-MAD searched, at 0 K with static nuclei. One-shot HSE06 is HSE06's energy and levels on r²SCAN+rVV10's orbitals, without self-consistency. The crystals' ionisation energies in HSE06, one-shot or self-consistent, against 9 from photoemission on oxides and GaN: 7% off on average (our mark is 10%), and 3 are too large in size; the changes between them are 71% off (mark 50%), and 24 of 27 go the right way. This missed our marks. A search with twice the effort, from another seed, found a lower form, by over 0.02 J/m², in 0 of 40 bare films that keep their phase. The largest gain was 0.00 J/m², or 0% of their mean surface energy. The records give the forms so found, but a film with no such start may have missed as much. One-shot gaps are wider than self-consistent ones by 10% in TiO2, 32% in CeO2, and within 5% of them in our other compounds that had both."], "members": [{"member": "HfO2", "r²SCAN+rVV10": 8.26, "one-shot HSE06": 9.01}, {"member": "ZrO2", "r²SCAN+rVV10": 7.98, "one-shot HSE06": 8.73}, {"member": "Hf0.5Zr0.5O2", "r²SCAN+rVV10": 8.17, "one-shot HSE06": 8.93}], "agreement": {"margin": 0.05, "one-shot HSE06 against r²SCAN+rVV10": {"on_each_member's_sign": {"agree": 3, "disagree": 0}, "on_each_pair's_order": {"agree": 3, "disagree": 0}, "mean_difference": 0.753, "mean_absolute_difference_as_percent_of_the_mean_size": 9.3, "mean_absolute_difference_in_changes_between_members_as_percent_of_their_mean_size": 3.6}}}, {"quantity": "the mean surface stress, in N/m", "methods_and_checks": ["Single points, in VASP unless another code is named, on r²SCAN+rVV10 structures that the learned potential PET-MAD searched, at 0 K with static nuclei. One-shot HSE06 is HSE06's energy and levels on r²SCAN+rVV10's orbitals, without self-consistency. It hasn't been checked against measurements. A search with twice the effort, from another seed, found a lower form, by over 0.02 J/m², in 0 of 40 bare films that keep their phase. The largest gain was 0.00 J/m², or 0% of their mean surface energy. The records give the forms so found, but a film with no such start may have missed as much."], "members": [{"member": "HfO2", "r²SCAN+rVV10": 1.33}, {"member": "ZrO2", "r²SCAN+rVV10": 0.88}, {"member": "Hf0.5Zr0.5O2", "r²SCAN+rVV10": 1.17}]}]}